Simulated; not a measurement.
{"formula": "Na4MoO5", "space_group": "P-1", "property": "electric field gradients and quadrupole couplings", "method": {"name": "r²SCAN", "program": "dft", "known_error": "In our tests on 74 crystals, 83 quadrupole couplings of various elements lay typically 10% from the measured ones, and within 25% four times in five, though small ones can be far off."}, "notes": ["The gradients are for atoms at rest. Vzz is the tensor's principal value of largest size. A coupling is the size of eQVzz/h, for the isotope's tabulated quadrupole moment Q (Stone, IAEA, INDC(NDS)-0833, 2021). A site's number counts its element's sites in the structure's order.", "The remaining notes are on the crystal's structure and ground state.", "In a wide-gap oxide of Ti, V, Nb, Ta, Mo or W, the gap in r²SCAN is typically 0 to 15% below the measured edge of absorption, by our tests."], "caution": "Some of these results are doubtful; see the notes after them.", "values": {"sites": {"Na1": {"Vzz_1e21_V_per_m2": 1.83, "asymmetry": 0.67, "Vzz_axis": "at 89° to its shortest bond (to O)", "isotope": "23Na", "quadrupole_coupling_size_MHz": 4.6, "highest_NQR_line_MHz": 2.46}, "Na2": {"Vzz_1e21_V_per_m2": 1.48, "asymmetry": 0.4, "Vzz_axis": "at 90° to its shortest bond (to O)", "isotope": "23Na", "quadrupole_coupling_size_MHz": 3.73, "highest_NQR_line_MHz": 1.91}, "Na3": {"Vzz_1e21_V_per_m2": -0.8, "asymmetry": 0.46, "Vzz_axis": "towards a neighbouring O", "isotope": "23Na", "quadrupole_coupling_size_MHz": 2.0, "highest_NQR_line_MHz": 1.04}, "Na4": {"Vzz_1e21_V_per_m2": -1.4, "asymmetry": 0.72, "Vzz_axis": "at 12° to its shortest bond (to O)", "isotope": "23Na", "quadrupole_coupling_size_MHz": 3.52, "highest_NQR_line_MHz": 1.9}, "Na5": {"Vzz_1e21_V_per_m2": 0.67, "asymmetry": 0.8, "Vzz_axis": "at 88° to its shortest bond (to O)", "isotope": "23Na", "quadrupole_coupling_size_MHz": 1.68, "highest_NQR_line_MHz": 0.923}, "Na6": {"Vzz_1e21_V_per_m2": -0.82, "asymmetry": 0.99, "isotope": "23Na", "quadrupole_coupling_size_MHz": 2.07, "highest_NQR_line_MHz": 1.19}, "Na7": {"Vzz_1e21_V_per_m2": -0.97, "asymmetry": 0.85, "Vzz_axis": "at 18° to its shortest bond (to O)", "isotope": "23Na", "quadrupole_coupling_size_MHz": 2.44, "highest_NQR_line_MHz": 1.36}, "Na8": {"Vzz_1e21_V_per_m2": 1.44, "asymmetry": 0.54, "Vzz_axis": "at 85° to its shortest bond (to O)", "isotope": "23Na", "quadrupole_coupling_size_MHz": 3.63, "highest_NQR_line_MHz": 1.9}, "Na9": {"Vzz_1e21_V_per_m2": -0.84, "asymmetry": 0.75, "Vzz_axis": "at 37° to its shortest bond (to O)", "isotope": "23Na", "quadrupole_coupling_size_MHz": 2.1, "highest_NQR_line_MHz": 1.15}, "Mo1": {"Vzz_1e21_V_per_m2": 23.5, "asymmetry": 0.1, "isotope": "95Mo", "quadrupole_coupling_size_MHz": 12.5, "highest_NQR_line_MHz": 3.75}, "Mo2": {"Vzz_1e21_V_per_m2": 23.2, "asymmetry": 0.03, "isotope": "95Mo", "quadrupole_coupling_size_MHz": 12.3, "highest_NQR_line_MHz": 3.7}, "O1": {"Vzz_1e21_V_per_m2": 4.94, "asymmetry": 0.48, "isotope": "17O", "quadrupole_coupling_size_MHz": 3.06, "highest_NQR_line_MHz": 0.881}, "O2": {"Vzz_1e21_V_per_m2": 3.74, "asymmetry": 0.14, "isotope": "17O", "quadrupole_coupling_size_MHz": 2.32, "highest_NQR_line_MHz": 0.692}, "O3": {"Vzz_1e21_V_per_m2": 5.06, "asymmetry": 0.74, "isotope": "17O", "quadrupole_coupling_size_MHz": 3.13, "highest_NQR_line_MHz": 0.865}, "O4": {"Vzz_1e21_V_per_m2": 4.6, "asymmetry": 0.57, "isotope": "17O", "quadrupole_coupling_size_MHz": 2.85, "highest_NQR_line_MHz": 0.809}, "O5": {"Vzz_1e21_V_per_m2": 4.81, "asymmetry": 0.74, "isotope": "17O", "quadrupole_coupling_size_MHz": 2.98, "highest_NQR_line_MHz": 0.822}, "O6": {"Vzz_1e21_V_per_m2": 5.06, "asymmetry": 0.76, "isotope": "17O", "quadrupole_coupling_size_MHz": 3.13, "highest_NQR_line_MHz": 0.863}, "O7": {"Vzz_1e21_V_per_m2": 3.56, "asymmetry": 0.07, "isotope": "17O", "quadrupole_coupling_size_MHz": 2.21, "highest_NQR_line_MHz": 0.661}, "O8": {"Vzz_1e21_V_per_m2": 5.1, "asymmetry": 0.67, "isotope": "17O", "quadrupole_coupling_size_MHz": 3.16, "highest_NQR_line_MHz": 0.882}, "O9": {"Vzz_1e21_V_per_m2": 4.9, "asymmetry": 0.57, "isotope": "17O", "quadrupole_coupling_size_MHz": 3.03, "highest_NQR_line_MHz": 0.861}, "O10": {"Vzz_1e21_V_per_m2": 5.05, "asymmetry": 0.56, "isotope": "17O", "quadrupole_coupling_size_MHz": 3.13, "highest_NQR_line_MHz": 0.89}}}, "structure": {"cell": {"a": 5.617, "b": 9.912, "c": 9.935, "alpha": 113.28, "beta": 96.46, "gamma": 96.24}, "sites": [["Na", "1a", 0, 0, 0], ["Na", "1h", 0.5, 0.5, 0.5], ["Na", "2i", -0.0023, 0.6017, 0.4012], ["Na", "2i", 0.0153, 0.805, 0.1949], ["Na", "2i", 0.2188, 0.5484, 0.9339], ["Na", "2i", 0.2428, 0.946, 0.5375], ["Na", "2i", 0.2635, 0.3558, 0.1576], ["Na", "2i", 0.2817, 0.1521, 0.3589], ["Na", "2i", 0.4916, 0.8967, 0.0895], ["Mo", "2i", 0.2158, 0.785, 0.7523], ["Mo", "2i", 0.4796, 0.2998, 0.7377], ["O", "2i", 0.0608, 0.3555, 0.3499], ["O", "2i", 0.1168, 0.9589, 0.7729], ["O", "2i", 0.1379, 0.7716, 0.9303], ["O", "2i", 0.1933, 0.602, 0.1909], ["O", "2i", 0.1969, 0.1899, 0.5969], ["O", "2i", 0.3355, 0.729, 0.574], ["O", "2i", 0.3771, 0.3222, 0.9094], ["O", "2i", 0.3996, 0.883, 0.3179], ["O", "2i", 0.4048, 0.4672, 0.7119], ["O", "2i", 0.4568, 0.1513, 0.1495]], "relaxed_in": "r²SCAN", "starting_structure": "a measured one from the Crystallography Open Database"}, "ground_state": {"method": "r²SCAN", "program": "dft", "energy_above_hull_meV_per_atom": 0, "magnetic_order": "none"}, "notes_on_the_results": {"notes": ["Where the asymmetry is near 1, Vzz's sign and axis say little."]}, "run_times": {"this_property": ["r²SCAN single point with electric field gradients (40 atoms, 96 k-points): 34 s on 16 vCPUs (AMD EPYC)."]}}